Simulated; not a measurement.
{"formula": "K2ScNpS4", "space_group": "P2/m", "property": "relaxed structure and formation energy", "method": {"name": "r²SCAN+rVV10", "program": "dft", "known_error": "On compounds of Pa to Cm in our tests, with or without rVV10, it missed over 50 measured formation enthalpies by 0.07 to 0.08 eV per atom and 147 volumes by 2.2% on average."}, "notes": ["A learned potential took the relaxation's first steps, and DFT finished it. No distortion of lower symmetry was looked for, except any that an order of spins or orbitals brings, so the crystal may be unstable against one.", "The values with spin–orbit coupling rest on a further run, with no atom moved and the spins started along c. All the others leave it out. With Pa to Cm we haven't tested the coupling's effect on the formation energy against measurement, and it can differ much between functionals and between programs.", "The hull is built from a list of measured and predicted phases of these elements, in the same method. Most of those were relaxed by a learned potential and then loosely by DFT, which in a few left the potential's cell as it was.", "In our tests the cohesive energies of 22 transition metals missed by 0.4 eV per atom on average, and a compound carries its elements' errors in proportion.", "In our tests the cohesive energies of Th to Cm missed by up to 1 eV per atom.", "A label such as K1 counts that element's sites, in the structure's order.", "The formation energy is relative to bcc K, hcp Sc (ferromagnetic in r²SCAN+rVV10, unlike the real metal; the moments lower that metal by about 40 meV per Sc atom), α-Np and orthorhombic S₈.", "Our list of phases has no other structure of this formula, so none was compared.", "A partly filled 5f shell has several states in r²SCAN, and a calculation can end in one that is up to 0.1 eV per atom above the lowest, with another gap and another ranking of the magnetic orders.", "The moments on neptunium are the spins alone, without the orbital moment, which opposes the spin and is usually as large or larger. The real moments on neptunium, and their order, may be quite different, or they may vanish.", "Neptunium has no stable isotope, so this crystal is radioactive.", "With spin–orbit coupling a gap in r²SCAN+rVV10 is usually too narrow, so it needn't be nearer the real one than the gap without.", "r²SCAN+rVV10 can choose the wrong magnetic order, or give one to a crystal that really has none."], "caution": "Some of these results are doubtful; see the notes after them.", "values": {"formation_energy_eV_per_atom": -1.977, "energy_above_hull_meV_per_atom": 22, "cohesive_energy_eV_per_atom": 4.89, "band_gap_eV": 0.13, "gap_is_direct": false, "least_direct_gap_eV": 0.15, "density_g_per_cm3": 4.08, "volume_Å3_per_atom": 24.86, "magnetic_order": "ferromagnetic", "kind_of_order_is_decided_in_this_method": false, "net_moment_μB_per_formula_unit": 4.0, "formation_energy_with_spin_orbit_eV_per_atom": -1.955, "band_gap_with_spin_orbit_eV": 0.0, "dimensions_of_bonding": 3, "is_polar": false, "nearest_neighbours_Å": {"Sc–S": 2.63, "Np–S": 2.78, "K–S": 3.1}, "neighbours": {"K1": "6 S at 3.10 Å [KS₆ octahedron, angles 75 to 105°]", "K2": "6 S (4 at 3.22 and 2 at 3.23 Å) [KS₆ octahedron, angles 76 to 104°]", "Sc": "6 S (2 at 2.63 and 4 at 2.66 Å) [ScS₆ octahedron, angles 83 to 97°]", "Np": "6 S (4 at 2.78 and 2 at 2.79 Å) [NpS₆ octahedron, angles 83 to 97°]", "S1": "2 Sc at 2.66 Å, 1 Np at 2.79 Å and 3 K (1 at 3.10 and 2 at 3.22 Å)", "S2": "1 Sc at 2.63 Å, 2 Np at 2.78 Å and 3 K (2 at 3.10 and 1 at 3.23 Å)"}, "shortest_distances_of_other_pairs_Å": {"K–K": 3.98, "Sc–Sc": 3.98, "Np–Np": 3.98, "Sc–Np": 3.98}, "lowest_mixture_of_other_formulas": [{"formula": "KNpS2", "space_group": "R-3m", "share_of_atoms": 0.5, "formation_energy_eV_per_atom": -1.941, "structure_is_from": "Alexandria"}, {"formula": "KScS2", "space_group": "R-3m", "share_of_atoms": 0.5, "formation_energy_eV_per_atom": -2.056}], "energy_above_that_mixture_meV_per_atom": 22}, "structure": {"cell": {"a": 6.904, "b": 3.98, "c": 7.591, "beta": 107.53}, "sites": [["K", "1a", 0, 0, 0], ["K", "1e", 0.5, 0.5, 0], ["Sc", "1f", 0, 0.5, 0.5], ["Np", "1g", 0.5, 0, 0.5], ["S", "2m", 0.2172, 0, 0.6969], ["S", "2n", 0.2479, 0.5, 0.2965]], "relaxed_in": "r²SCAN+rVV10", "before_relaxation": {"source": "a calculated one from the Alexandria database", "space_group": "P2/m", "cell": {"a": 6.858, "b": 3.981, "c": 7.692, "beta": 107.38}, "sites": [["K", "1a", 0, 0, 0], ["K", "1e", 0.5, 0.5, 0], ["Sc", "1f", 0, 0.5, 0.5], ["Np", "1g", 0.5, 0, 0.5], ["S", "2m", 0.2204, 0, 0.6949], ["S", "2n", 0.2555, 0.5, 0.3008]]}}, "notes_on_the_results": {"notes": ["Through its 6 S, Sc shares edges with 2 Sc and 4 Np. Through its 6 S, Np shares edges with 4 Sc and 2 Np. That count leaves out K.", "The magnetic order is undecided, since the lowest states are too close to rank with confidence.", "The gap depends on the order: in r²SCAN+rVV10 and on the same k-points, another state, with opposed spins and no net moment, has a gap that is 0.12 eV wider.", "The band gap is indirect, from Γ to the zone-boundary point k = (0.5, 0.5, −0.5). Both edges of the gap belong to the majority spin. The least direct gap within one spin lies at Γ. r²SCAN puts the filled 5f levels of neptunium too high and the empty ones too low, so the real gap may be much wider than r²SCAN's. Here k is in the reciprocal axes of the conventional cell.", "With spin–orbit coupling any gap is at most 0.02 eV.", "A run with spin–orbit coupling can settle in several states, so it was started both afresh and from the saved density of a run without the coupling. The start from the density gives the values with the coupling, since it ended 158 meV per Np atom below the fresh start, which had no gap, or one under 0.05 eV. These starts can't rule out a still lower state. Each run that read the density was on the DFT code, and its time includes a repeat of the run that saved it."]}, "run_times": {"relaxation_and_ground_state": ["The learned potential PET-OMat, first guess at the structure, which DFT may not use (8 atoms): 11 s on 4 vCPUs (Intel Xeon).", "r²SCAN+rVV10 single point, 6 runs (8 atoms, spin-polarised): from 37 s (60 k-points, light settings) to 5.0 min (50 k-points) on 4 vCPUs (Intel Xeon), summing to 8.5 min.", "r²SCAN+rVV10 single point, 13 runs (spin-polarised): from 12 s (16 atoms, 40 k-points, light settings) to 32 min (32 atoms, 60 k-points) on 16 vCPUs, summing to 56 min.", "r²SCAN+rVV10 single point (32 atoms, 72 k-points, spin-polarised): 16 min on 32 vCPUs (Intel Xeon).", "r²SCAN+rVV10 relaxation, with its SCF unconverged (8 atoms, 200 k-points, spin-polarised): 1.9 min on 16 vCPUs (Intel Xeon).", "r²SCAN+rVV10 relaxation (8 atoms, 200 k-points, spin-polarised, 6 steps): 8.4 min on 16 vCPUs (Intel Xeon).", "r²SCAN+rVV10 single point, with its SCF unconverged (32 atoms, 72 k-points, spin-polarised): 12 min on 16 vCPUs (Intel Xeon).", "r²SCAN+rVV10 single point with band energies, 2 runs (8 atoms, 288 k-points, spin-polarised): 5.5 min (bands at 184 k-points) and 6.9 min (bands at 35 k-points) on 16 vCPUs (Intel Xeon).", "r²SCAN+rVV10 single point with band energies (8 atoms, 60 k-points, bands at 12 k-points, spin-polarised): 5.3 min on 4 vCPUs (Intel Xeon).", "r²SCAN+rVV10+SOC single point with band energies (8 atoms, 60 k-points, bands at 12 k-points): 1.7 min on 16 vCPUs (Intel Xeon).", "r²SCAN+rVV10+SOC single point with band energies (8 atoms, 60 k-points, bands at 12 k-points): 12 min on 4 vCPUs (Intel Xeon).", "Together these used 35 vCPU-hours."]}}